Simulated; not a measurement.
{"formula": "AuSbS", "space_group": "P2_13", "property": "orbital make-up of the electronic states", "method": {"name": "r²SCAN, with Löwdin's projections of the states", "program": "our DFT code", "known_error": "In our tests on 61 crystals, our DFT code and VASP agreed within 0.05 eV on a centre and 1 point on a share nine times in ten, but another choice of orbitals often changes a share by 10 to 60% of itself, and typically moves a centre by 0.1 eV, or by 0.3 for an early metal's d and 0.7 for a metal's p."}, "notes": ["Our DFT code projects the states on free atoms' orbitals, made orthogonal by Löwdin's method, and our own script averages over energy, so counts and shares are approximate.", "A shell's centre is the mean energy of the middle 80% of its filled states, over all its element's atoms, and its marks are the means around their 10% and 90% points. Its count includes its share of the bonds, so a formally empty shell has one too.", "Energies are from the Fermi level, and states are counted down to −12 eV, or −17 for Sb 5s, Sb 5p and S 3p. A shell may have gaps between its marks, so its centre is a mean and needn't be a level. Weight in a distant band can pull a mark far out, and the centre too.", "Densities of states are of both spins, and are converged to about 5%, except beside narrow peaks and in dips. Those at the Fermi level are averaged over about 0.1 eV, so beside a steep edge they take in its tail.", "The rest of the states lies in shells that aren't named, such as most elements' outer s, or in no orbital, as between the atoms. Most metals' empty p shells aren't projected on, so their neighbours' counts and shares take in part of that weight.", "These states are calculated without spin–orbit coupling, which would split Au 5d and Sb 5p."], "values": {"filled_shells": {"Au 5d": {"electrons_per_atom": 9.5, "centre_eV": -5.27, "lower_mark_eV": -6.5, "upper_mark_eV": -3.5}, "Sb 5s": {"electrons_per_atom": 1.8, "centre_eV": -9.6, "lower_mark_eV": -12.8, "upper_mark_eV": -2.8}, "Sb 5p": {"electrons_per_atom": 2.9, "centre_eV": -4.43, "lower_mark_eV": -8.4, "upper_mark_eV": -1.0}, "S 3p": {"electrons_per_atom": 4.7, "centre_eV": -4.18, "lower_mark_eV": -7.0, "upper_mark_eV": -1.7}}, "states_at_the_fermi_level_per_eV_per_atom": 0.62, "mean_states_per_eV_per_atom_in_ranges_from_the_fermi_level": {"−1.5 to 0 eV": 0.27, "−0.3 to 0 eV": 0.27, "0 to 0.3 eV": 0.69, "0 to 1.5 eV": 0.44}, "shares_at_the_fermi_level_percent": {"Sb 5p": 57, "Au 5d": 15, "S 3p": 13, "Sb 5s": 2, "the rest": 12}, "states_at_the_fermi_level_per_eV_per_atom_of_its_element": {"Au 5d": 0.28, "Sb 5s": 0.039, "Sb 5p": 1.07, "S 3p": 0.25}}, "structure": {"cell": {"a": 6.512}, "sites": [["Au", "4a", 0.0053, 0.0053, 0.0053], ["Sb", "4a", 0.3836, 0.3836, 0.3836], ["S", "4a", 0.6012, 0.6012, 0.6012]], "relaxed_in": "r²SCAN", "starting_structure": "a calculated one from the Alexandria database"}, "ground_state": {"method": "r²SCAN", "program": "our DFT code", "energy_above_hull_meV_per_atom": 103, "magnetic_order": "none"}, "notes_on_the_results": {"notes": ["Within 1.5 eV of the Fermi level the density of states, per eV and atom and averaged over about 0.1 eV, is highest (0.77) at +0.10 eV. It stays above half of that from −0.08 to +0.97 eV. Within 1.5 eV of the Fermi level it is lowest (0.10) at the upper end of that range."]}, "run_times": {"this_property": ["Our DFT code, r²SCAN single point with density of states (12 atoms, 6×6×6 k-mesh, 10×10×10 k-mesh for the density of states): 29 s on 16 vCPUs (Intel Xeon)."]}}